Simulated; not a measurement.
{"formula": "CuAlGeS4", "space_group": "I-4", "property": "point defect", "of": {"defect": "F on S's site"}, "method": {"name": "r²SCAN supercell at one k-point, searched from several starting structures in PBEsol, corrected for its size, and set against HSE06's band edges", "program": "VASP 6.6.1, with our DFT code for the band edges and the permittivity, and pydefect 0.10.1 for the correction"}, "notes": ["Charges from +1 to −1 were calculated, in a supercell of 56 atoms whose images lie 10.7 Å apart. There, at one mean-value k-point, away from Γ, VASP relaxed eleven defect structures with PBEsol, and then, with r²SCAN, the best at each charge that the defect held. A relaxation stops, often at its first step in the second functional, once it is predicted to gain under 4 meV more in the first or 8 meV in the second, and that gain is counted. One that runs out of steps may have up to 50 meV left. The size correction (after Kumagai and Oba) uses a static permittivity of 7.8 to 9.2 by axis.", "F₂ is taken as no richer than at 1000 K and 1 bar, and all else is at 0 K.", "The remaining notes are on the crystal's structure and ground state.", "r²SCAN puts Cu's and Ag's filled d levels too high, so such a compound's gap is typically 0.6 to 1.1 eV too narrow, and can close."], "caution": "Some of these results are doubtful; see the notes after them.", "values": {"host_band_gap_eV": 2.97, "stable_charges": [1, 0, -1], "transition_levels": [{"charges": "+1/0", "above_valence_band_eV": 1.18, "below_conduction_band_eV": 1.8}, {"charges": "0/-1", "above_valence_band_eV": 1.56, "below_conduction_band_eV": 1.41}], "formation_energy_with_fermi_level_at_valence_band_top_eV": {"+1": 0.71, "0": 1.89, "-1": 3.45}, "formation_energy_with_fermi_level_in_mid_gap_eV": 1.89, "growth_for_these_energies": {"favours_the_defect": "most", "chemical_potentials_from_elements_at_0_K_eV": {"F": -4.38, "S": -0.6}, "in_equilibrium_with": ["elemental Ge", "solid CuAlS₂ from the Materials Project", "solid AlF₃ from the Materials Project", "solid Cu₅Ge₂S₇ (structure by analogy)"]}, "unpaired_electrons": {"+1": 0, "0": 1, "-1": 0}, "capture_of_a_carrier": {"charge_before": -1, "captures": "hole", "zero_phonon_line_eV": 1.56, "relaxation_energy_eV": 0.4, "mean_phonon_energy_meV": 26, "huang_rhys_factor": 15.0, "classical_barrier_to_nonradiative_capture_eV": 0.86, "emission_peak_if_radiative_eV": 1.17, "emission_width_at_300_K_eV": 0.35}}, "structure": {"cell": {"a": 5.338, "c": 10.031}, "sites": [["Cu", "2a", 0, 0, 0], ["Al", "2b", 0, 0, 0.5], ["Ge", "2c", 0, 0.5, 0.25], ["S", "8g", 0.2452, 0.2498, 0.3719]], "relaxed_in": "r²SCAN", "starting_structure": "a calculated one, made by putting other elements into a structure from the Materials Project or the Crystallography Open Database and relaxing it with the learned potential PET-OMat"}, "ground_state": {"method": "r²SCAN", "program": "our DFT code", "energy_above_hull_meV_per_atom": 0, "magnetic_order": "none"}, "notes_on_the_results": {"notes": ["Aligned by the mean electrostatic potential, HSE06's valence-band top lies 0.67 eV below r²SCAN's, and its conduction-band bottom 0.23 eV above r²SCAN's, whose gap is 2.08 eV with the supercell's settings. Unless it is said below, a deep level stays put while those edges move, so its depth changes by that edge's shift.", "At a charge of +1, it has 1 Al at 1.76 Å and 1 Ge at 2.24 Å, where S had 1 Ge at 2.23 Å, 1 Al at 2.27 Å and 1 Cu at 2.30 Å (of which 1 Cu is now 3.36 Å away), and lies 0.8 Å off the site. At a charge of 0, with one unpaired electron and 52% of the atoms' spin on one Ge and one S, it has 1 Al at 1.69 Å, where S had 1 Ge at 2.23 Å, 1 Al at 2.27 Å and 1 Cu at 2.30 Å (of which 1 Cu is now 3.01 Å away and 1 Ge is now 2.58 Å away), and lies 0.7 Å off the site. At a charge of −1, it has 1 Al at 1.68 Å, where S had 1 Ge at 2.23 Å, 1 Al at 2.27 Å and 1 Cu at 2.30 Å (of which 1 Cu is now 2.86 Å away and 1 Ge is now 2.71 Å away), and lies 1.0 Å off the site.", "At a charge of −1 the defect can capture a hole from the valence-band top, which frees 1.56 eV. The atoms then move, by 3.6 amu^½ Å in mass-weighted distance, and give 0.40 eV to phonons, so the emission peaks at 1.17 eV. Of that relaxation, 0.06 eV is the correction for the cell's size, mostly for the ions' polarisation beyond it. The motion and its forces are only those within the cell. By the forces that set off that motion, the phonons' mean energy is 26 meV, and so the Huang–Rhys factor is 15. That makes the band 0.24 eV wide at half its height in the cold, and 0.35 eV at 300 K. The two states' parabolas cross 0.86 eV up, which is the classical barrier to capture without light. Any error in HSE06's gap passes into these energies. Stiff modes rule the phonons' mean energy, so the Huang–Rhys factor is a lower bound. In our tests in GaN, this method's emission peaks were 0.15 to 0.9 eV too low.", "Only the nearest neighbours are listed, so longer bonds may be left out. HSE06 often makes so wide a gap too narrow, by a few tenths of an eV or, in the widest, by over 2 eV, so levels may lie further from one edge or both than is given, and one just inside the true gap may be missed. The edges' error also passes into the formation energies of charged states, and of those with a shallow or localised carrier."], "on_the_method": {"known_error": "Twenty donors' levels were 0.15 eV from measured ones on average, but the seven deeper than 0.1 eV were 0.4 off and the worst 1.4; formation energies were 0.5 eV off for Schottky and Frenkel pairs, nearly all in halides, and a like calculation of neutral oxygen vacancies was 0.8 eV off."}}, "run_times": {"this_property": ["Our DFT code, r²SCAN single point (7 atoms, 75 k-points): 5 s on 4 vCPUs (AMD EPYC).", "Our DFT code, HSE06 single point with band energies (7 atoms, 75 k-points, bands at 5 k-points): 46 s on 16 vCPUs (AMD EPYC).", "Our DFT code, r²SCAN single point with band energies (7 atoms, 128 k-points, bands at 4 k-points): 8 s on 4 vCPUs (Intel Xeon).", "Our DFT code, r²SCAN DFPT Γ-point phonons, permittivity and Born charges with their ground state (7 atoms, 5×5×5 k-mesh, further k-points of its own for the field's response): 20 s on 16 vCPUs (AMD EPYC).", "pydefect, finite-size charge corrections, 11 runs: 2 to 3 s each on 4 vCPUs, summing to 27 s.", "Its runs, timed or not, include those on the perfect crystal, and any on an element, but not those behind its hull of competing phases."]}}